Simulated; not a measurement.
{"formula": "RbAuI3", "space_group": "C2/m", "property": "relaxed structure and ground state", "method": {"name": "AM05", "program": "VASP 6.6.1", "in_general": "The crystal is relaxed with density functional theory in VASP, a plane-wave PAW code, using AM05, a GGA functional, with spin. DFT starts from a learned potential's guess (PET-MAD or PET-OMat) where that lies near the starting structure, and from the starting structure too where the guess goes far. A few collinear magnetic orders are tried wherever a moment survives, and the relaxation keeps the starting symmetry unless such an order lowers it. All this is at 0 K, for perfectly ordered crystals, without zero-point energy, spin–orbit coupling, a Hubbard U or long-range dispersion forces. VASP gives the energies, forces and stresses, and our own optimiser moves the atoms and the cell, with the stress corrected for the finite cutoff.", "caveats": ["Spin–orbit coupling, which is left out, may narrow this gap. In our tests on 207 iodides, pooled over methods from PBE and r²SCAN to hybrids and G₀W₀, it took 0.2 eV off the gap in the median, and up to 0.5."]}, "structure": {"cell": {"a": 13.519, "b": 8.008, "c": 8.76, "beta": 116.31}, "sites": [["Rb", "4i", 0.2181, 0, 0.7154], ["Au", "2a", 0, 0, 0], ["Au", "2d", 0, 0.5, 0.5], ["I", "4i", 0.2127, 0, 0.1387], ["I", "8j", 0.0378, 0.2661, 0.3167]], "relaxed_in": "AM05", "starting_structure": "a measured one from the Crystallography Open Database", "before_relaxation": {"space_group": "C2/m", "cell": {"a": 13.594, "b": 7.932, "c": 8.725, "beta": 119.74}, "sites": [["Rb", "4i", 0.2328, 0, 0.7357], ["Au", "2a", 0, 0, 0], ["Au", "2d", 0, 0.5, 0.5], ["I", "4i", 0.2172, 0, 0.1493], ["I", "8j", 0.0357, 0.2656, 0.3177]]}}, "values": {"volume_Å3_per_atom": 42.51, "density_g_per_cm3": 5.18, "formation_energy_eV_per_atom": -0.646, "band_gap_eV": 0.82, "least_direct_gap_eV": 0.93, "magnetic_order": "none"}, "measured": ["Measured at 295 K: a = 13.594 Å, b = 7.932 Å, c = 8.725 Å and β = 119.74° (Matsushita et al., Acta Crystallographica E, 2005; COD 2206809). The relaxed volume is 4.1% larger. In the measured cell, the relaxed fractional coordinates put every atom within 0.19 Å of its measured place."], "notes_on_the_results": {"notes": ["Relaxed RbAuI₃: space group C2/m, 10 atoms in the primitive cell, 42.51 Å³ per atom, 5.18 g/cm³", "Neighbours: Rb has 9 I at 3.74 to 4.18 Å. Au1 has 6 I (2 at 2.58 and 4 at 3.35 Å, the nearest two 180° apart). Au2 has 4 I at 2.66 Å [AuI₄ square]. I1 has 1 Au at 2.58 Å and 3 Rb (1 at 3.74 and 2 at 4.18 Å). I2 has 2 Au at 2.66 and 3.35 Å (161° apart) and 3 Rb (1 at 3.89, 1 at 3.91 and 1 at 3.97 Å).", "Formation energy: −0.646 eV per atom, from bcc Rb (space group Im-3m), fcc Au (space group Fm-3m) and solid I₂ (space group Cmce).", "Magnetism: no moments survive from a start with parallel spins.", "Band gap (AM05): 0.82 eV, indirect, from the zone-boundary point k = (1, 0, 0) to the zone-boundary point k = (0.5, 0.5, 0). The least direct gap is 0.93 eV, at a point near k = (0, 0.5, 0). Spin–orbit coupling, which is left out, may narrow this gap. In our tests on 207 iodides, pooled over methods from PBE and r²SCAN to hybrids and G₀W₀, it took 0.2 eV off the gap in the median, and up to 0.5. Here k is in the reciprocal axes of the conventional cell."]}, "run_times": {"this_calculation": ["VASP, AM05 single point, 2 runs (10 atoms): 50 s (16 k-points, spin-polarised, light settings) and 2.2 min (4×4×4 k-mesh) on 16 vCPUs.", "The learned potential PET-OMat, finite-difference Hessian to precondition DFT's relaxation, 3 runs (10 atoms): 10 to 12 s each on 4 vCPUs (AMD EPYC), summing to 32 s.", "VASP, AM05 relaxation, 3 runs (10 atoms): from 7.7 min (48 k-points, 3 steps) to 8.9 min (24 k-points, 6 steps) on 16 vCPUs (AMD EPYC), summing to 24 min.", "VASP, AM05 single point with band energies (10 atoms, 48 k-points, bands at 130 k-points): 6.2 min on 16 vCPUs (AMD EPYC).", "Together these used 9.0 vCPU-hours."]}}